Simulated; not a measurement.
{"capacitor": "A film of polar (Pca2₁) ZrO₂ (111), 6 cation planes thick, at the polar bulk's lattice, between Au(111) electrodes", "model": "It's a periodic stack at 0 K, which starts as one domain with abrupt, coherent interfaces, though the search may move their outermost anions. One slab of the electrode joins the film's top to the next image's bottom, which shorts the capacitor. The cell's area is 45.7 Å², each plane has 4 of the film's cations, and the electrodes are strained onto it. Unless a change is named, the film starts stoichiometric, with each face ending in a whole plane of O, one for each outermost cation. Its polar axis is at about 55° to its normal. Polarisation is counted from the cubic fluorite's, with every O kept between its two planes of cations.", "method": "Plane-wave PAW DFT in VASP 6.6.1 at 520 eV, with 4 irreducible k-points, Gaussian smearing of 0.15 eV and no spin. For each face the learned potential PET-MAD proposed structures, from a basin-hopping search of the registry and the outermost atoms' places, at one orientation of the electrode. Where it found several low ones, they were ranked by three DFT steps each, in a film of 4 cation planes whose middle was held as in the bulk. The whole stack's atoms and its third cell vector were then relaxed in r²SCAN+rVV10, with PET-MAD proposing the steps. Every other method is a single point on that structure. A barrier is the distance from the Fermi level to the film's band edge, extrapolated to its outermost cations along the straight line of the electrostatic potential at its middle's atoms, whose slope is the field. In a polar (001) fluorite that line is fitted with a tail from each face, which falls to 31% a plane, so its field is the one that the middle would have without the faces' distortions. r²SCAN+rVV10's edges are those of a crystal that repeats the film's middle, on a Γ-centred mesh and without spin–orbit coupling. Each other method's edges are those, moved by its difference from r²SCAN+rVV10 in the bulk. r²SCAN+rVV10, PBEsol, LDA and RPBE, whose gaps are too small, are each self-consistent in the whole stack, as is TASK, whose gap is wider. The values with HSE06's edges keep r²SCAN+rVV10's potential and Fermi level in the stack. The polarisation is the Berry phase of the crystal that repeats the middle, and the displacement field adds the electrons' response to the film's field, by PBEsol's optical permittivity. A layer's offset is null where it lacks a fifth or more of the bulk's anions. A contact is a pair within 1.2 times the sum of its covalent radii, and isn't a bond where anions lie between two metals.", "known_errors": "These ideal interfaces miss our marks against measured ones, which are rough, oxidised and full of defects. Our 52 barriers with HSE06's edges are a mean of 0.6 eV (28%) off, counting three that we couldn't calculate as wholly wrong, and their changes between electrodes 0.47 eV (94%), with 71% of signs right. In GaN the Fermi level always came out too near the valence band, by up to 1.2 eV. In our own tests, HSE06 in the whole stack differed from its edges alone by a mean of 0.15 eV, and by up to 0.7 (25%). An electrode twice as thick moved two stacks' barriers by up to 0.07 eV (3%), and Quantum ESPRESSO matched VASP's PBEsol barriers to a mean of 0.01 eV (under 1%). The barriers' changes on switching also miss our mark. Eight are a mean of 0.7 eV (130%) from measured ones, which is worse than guessing no change. SrRuO₃'s screening length on BaTiO₃ is 2.1 and 3.4 times two measured ones. An electrode twice as thick moved two stacks' changes by 0.05 eV (14 and 10%). Faces of nearly the same energy can have very different barriers, and the search can miss a lower one. Between HfO₂, Hf₀.₅Zr₀.₅O₂ and ZrO₂ on one electrode, beyond the usual shift between those films, 30% of the barriers differed by over 0.25 eV (14% of their mean), and the worst by 2.5 eV, which can reverse the change on switching. So such a difference may come from the face that was found, and not from the film or electrode.", "numerical_checks": "The relaxation took 14 DFT points, and left a largest force of 0.037 eV/Å. A single point with spin ended with no moment over 0.05 µB. A finer k-mesh moves PBEsol's barriers by up to 0.027 eV (0.7% of its gap), and the voltage across the film from -0.279 to -0.291 V (by 4%).", "doubts": ["The electrode is strained by up to 6.8%."], "the_film's_bulk": {"lattice": "stress-free", "atoms_in_its_cell": 12, "that_cell's_r²SCAN+rVV10_edges_A": [5.269, 5.059, 5.081], "angles_deg": [90.0, 90.0, 90.0], "gaps_eV": {"r²SCAN+rVV10": 4.39, "PBEsol": 3.83, "LDA": 3.79, "RPBE": 3.93, "TASK": 5.1, "HSE06": 5.53}, "the_polar_phase's_r²SCAN+rVV10_polarisation_across_the_film_uC_per_cm2": 31.7, "its_PBEsol_optical_permittivity": 5.53}, "the_electrodes": {"crystal": "fcc Au", "face": "Au(111)", "r²SCAN+rVV10_bulk_a_b_c_A": [4.112, 4.112, 4.112], "principal_strains_to_fit_the_film_percent": [-4.3, -6.8], "atomic_planes": 5, "atoms_in_its_first_plane": {"Au": 7}}, "on_switching": {"about": "The downward state is the upward one inverted. Each polarity has its own lowest interfaces, so these include any change in their bonding or registry, which a real electrode may not follow. The effective screening length is ε₀ times the barrier's change over the displacement field's, and is negative where that bonding outweighs the imperfect screening.", "either_electrode": {"electron_barrier_with_the_polarisation_pointing_away_less_towards_it_eV": {"r²SCAN+rVV10": 0.31, "PBEsol": 0.28, "LDA": 0.28, "RPBE": 0.29, "TASK": 0.4, "the_methods_agree_in_sign": "yes", "PBEsol_on_a_finer_k-mesh": 0.29}, "r²SCAN+rVV10_effective_screening_length_A": 0.051}}, "polarised_upwards": {"outcome": "It stays polar, with 89% of the bulk's polarisation across its middle.", "between_the_outermost_cation_planes_A": 14.8, "barriers_at_the_bottom_and_top_eV": {"HSE06's edges on r²SCAN+rVV10's line-up": {"for_electrons": [2.58, 2.26], "for_holes": [2.98, 3.29]}, "r²SCAN+rVV10": {"for_electrons": [2.17, 1.86], "for_holes": [2.25, 2.56]}, "PBEsol": {"for_electrons": [1.9, 1.62], "for_holes": [1.95, 2.23]}, "LDA": {"for_electrons": [1.85, 1.57], "for_holes": [1.96, 2.24]}, "RPBE": {"for_electrons": [1.92, 1.64], "for_holes": [2.03, 2.31]}, "TASK": {"for_electrons": [2.61, 2.21], "for_holes": [2.51, 2.91]}, "PBEsol_on_a_finer_k-mesh": {"for_electrons": [1.88, 1.59], "for_holes": [1.97, 2.26]}}, "upward_field_in_the_film_MV_per_cm": {"r²SCAN+rVV10": -2.1, "PBEsol": -1.9, "LDA": -1.9, "RPBE": -1.9, "TASK": -2.7}, "r²SCAN+rVV10_in_the_middle": {"upward_polarisation_of_its_structure_at_no_field_uC_per_cm2": 28.2, "upward_displacement_field_uC_per_cm2": 27.2, "strain_across_the_film_percent": -0.1}, "r²SCAN+rVV10_cation_planes_from_the_bottom": {"height_A": [0.0, 2.95, 5.92, 8.88, 11.84, 14.8], "cations'_offset_above_their_layer's_anions_A": [0.13, 0.15, 0.15, 0.15, 0.15, 0.19], "that_offset_in_the_bulk_A": [0.17, 0.17, 0.17, 0.17, 0.17, 0.17], "states_at_the_Fermi_level_per_eV_and_cation": [0.011, 0.00068, 3.9e-05, 7.6e-05, 0.0012, 0.026], "cations'_mean_Bader_charge_e": [2.66, 2.69, 2.69, 2.69, 2.69, 2.63]}, "r²SCAN+rVV10_interfaces": {"bottom": {"outermost_cations_to_the_electrode's_first_plane_A": 3.51, "that_plane's_buckling_A": 1.11, "outermost_non-metals'_heights_beyond_those_cations_A": {"O": [0.67, 0.68, 0.86, 1.13]}, "contacts_from_the_film_to_the_electrode": [{"pair": "O–Au", "per_nm2": 4.4, "shortest_and_mean_A": [2.16, 2.18]}, {"pair": "Zr–Au", "per_nm2": 15.3, "shortest_and_mean_A": [3.45, 3.62]}], "Bader_charge_of_the_electrode's_nearer_half_e_per_nm2": 0.64, "outermost_non-metals'_mean_Bader_charges_e": {"O": -1.27}, "search": "PET-MAD relaxed 192 structures, and DFT tried 4. In J/m² over the chosen one they had 0.30, 0.33, 0.41, 0.00 in r²SCAN+rVV10, roughly, and -0.06, -0.06, -0.02, 0.00 on PET-MAD."}, "top": {"outermost_cations_to_the_electrode's_first_plane_A": 3.22, "that_plane's_buckling_A": 1.1, "outermost_non-metals'_heights_beyond_those_cations_A": {"O": [-0.02, 0.56, 0.77, 0.83]}, "contacts_from_the_film_to_the_electrode": [{"pair": "O–Au", "per_nm2": 2.2, "shortest_and_mean_A": [2.25, 2.25]}, {"pair": "Zr–Au", "per_nm2": 15.3, "shortest_and_mean_A": [3.06, 3.34]}], "Bader_charge_of_the_electrode's_nearer_half_e_per_nm2": -1.2, "outermost_non-metals'_mean_Bader_charges_e": {"O": -1.3}, "search": "PET-MAD relaxed 192 structures, and DFT tried 3. In J/m² over the chosen one they had 0.17, 0.00, 0.26 in r²SCAN+rVV10, roughly, and -0.03, 0.00, 0.01 on PET-MAD."}}, "r²SCAN+rVV10_structure": {"formula": "O48Zr24Au35", "cell_A": [[-3.504, 6.256, 0.0], [-7.305, 0.0, 0.0], [3.308, 0.387, 32.268]], "only_these_atoms_are_printed": "those from 0.7 Å inside the outermost cations' planes to 3.7 Å outside", "atoms_x_y_z_A": "Au -3.87 0.80 -3.58; Au -5.95 2.58 -3.55; Au -8.06 4.41 -3.29; Au -1.28 1.66 -3.06; Au -5.30 5.17 -2.98; O -8.03 4.50 -1.13; O -1.23 1.51 -0.86; O -3.47 4.18 -0.68; O -5.66 1.12 -0.67; O -5.64 5.24 -0.22; Zr -3.61 6.20 -0.15; Zr -7.48 6.17 0.01; Zr -5.24 3.14 0.04; Zr -9.07 3.22 0.10; O -3.54 1.93 0.55; O -5.15 5.44 14.13; Zr -6.77 4.18 14.64; Zr -3.34 4.29 14.77; O -8.74 3.43 14.78; Zr -1.15 1.21 14.80; Zr -4.97 1.30 14.99; O -6.79 0.04 15.37; O -2.99 1.26 15.57; O -5.04 3.40 15.64; Au -7.02 5.01 17.57; Au -7.62 2.36 17.72; Au -2.96 1.55 17.81; Au -9.68 4.25 17.82; Au -5.55 0.66 18.06"}}, "notes_on_the_results": {"doubts": ["In this stack, the bottom electrode's planes 1, 2 and 3, counted from the film, rearranged, with atoms up to 0.5 Å (rms) from its crystal's sites.", "In this stack, the top electrode's planes 2 and 3, counted from the film, rearranged, with atoms up to 0.5 Å (rms) from its crystal's sites."]}, "run_times": ["r²SCAN+rVV10 relaxation of the film's bulk crystal in VASP (12 atoms): 715 s on 32 vCPUs (AMD EPYC).", "r²SCAN+rVV10, PBEsol, LDA, RPBE, TASK band edges of the film's bulk crystal in VASP (12 atoms): 106 s on 32 vCPUs (AMD EPYC).", "HSE06 band edges of the film's bulk crystal in VASP (12 atoms): 2,530 s on 32 vCPUs (AMD EPYC).", "r²SCAN+rVV10 Berry phases and PBEsol optical permittivity of the film's bulk crystal in VASP (12 atoms): 964 s on 32 vCPUs (AMD EPYC).", "r²SCAN+rVV10 relaxation of an electrode's bulk crystal in VASP (4 atoms): 206 s on 16 vCPUs (AMD EPYC).", "search for an interface's structure with the learned potential PET-MAD, 2 runs (71 atoms): 369 to 413 s each on 32 vCPUs (AMD EPYC).", "first relaxation of a capacitor with the learned potential PET-MAD, 7 runs (83 to 107 atoms): 14 to 32 s each on 8 vCPUs (AMD EPYC).", "r²SCAN+rVV10 relaxation of a capacitor in VASP, with steps from PET-MAD, 8 runs (83 to 107 atoms): 1,610 to 4,785 s each on 32 vCPUs (AMD EPYC, Intel Xeon).", "r²SCAN+rVV10 single point of a capacitor in VASP, with Bader charges by critic2 (107 atoms): 1,390 s on 32 vCPUs (AMD EPYC).", "PBEsol, LDA, RPBE single points of a capacitor in VASP (107 atoms): 3,130 s on 32 vCPUs (AMD EPYC).", "PBEsol single point of a capacitor in VASP (107 atoms): 1,964 s on 32 vCPUs (AMD EPYC).", "r²SCAN+rVV10 single point of a capacitor with spin in VASP (107 atoms): 2,986 s on 32 vCPUs (AMD EPYC).", "TASK single point of a capacitor in VASP (107 atoms): 758 s on 32 vCPUs (AMD EPYC).", "r²SCAN+rVV10 band edges and Berry phase of a crystal that repeats the film's middle in VASP (12 atoms): 109 s on 32 vCPUs (Intel Xeon)."]}